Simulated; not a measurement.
{"formula": "CdPdF6", "space_group": "R-3", "property": "point defect", "of": {"defect": "interstitial Cd"}, "method": {"name": "r²SCAN supercell at one k-point, searched from several starting structures in PBEsol, relaxed in VASP, given its energies by single points in our DFT code, corrected for its size, and set against HSE06's band edges", "program": "VASP 6.6.1 for the supercells' structures, with our DFT code for their energies, our DFT code for the band edges and the permittivity, and pydefect 0.10.1 for the correction", "known_error": "This sort of defect wasn't checked systematically, but donors' levels deeper than 0.1 eV were 0.4 eV from measured ones on average, and anion vacancies' 0.6 eV; formation energies were 0.5 eV off for Schottky and Frenkel pairs, nearly all in halides, and a like calculation of neutral oxygen vacancies was 0.8 eV off. All those tests but the oxygen vacancies' had VASP's energies for the supercells, and not our DFT code's. The cells weren't relaxed again in our DFT code, which would usually change the energies only slightly. A capture's relaxation and emission peak are more sensitive to that."}, "notes": ["Charges from +2 to 0 were calculated, in a supercell of 64 atoms whose images lie 10.2 Å apart. There, at one mean-value k-point, away from Γ, VASP relaxed nine defect structures with PBEsol, and then, with r²SCAN, the best at each charge that the defect held. A relaxation stops, often at its first step in the second functional, once it is predicted to gain under 4 meV more in the first or 8 meV in the second, and that gain is counted. One that runs out of steps may have up to 50 meV left. The size correction (after Kumagai and Oba) uses a static permittivity of 5.4 to 6.2 by axis.", "The remaining notes are on the crystal's structure and ground state.", "In our tests on compounds of Rh, Ir, Pd, Pt or Au with oxygen or a halogen, the gap in r²SCAN was typically 30 to 50% narrower than HSE06's, which may itself be too wide."], "structure": {"cell": {"a": 5.085, "c": 14.476}, "sites": [["Cd", "3a", 0, 0, 0], ["Pd", "3b", 0, 0, 0.5], ["F", "18f", 0.0217, 0.3673, 0.0892]], "relaxed_in": "r²SCAN", "starting_structure": "a calculated one from the Materials Project"}, "values": {"host_band_gap_eV": 4.08, "stable_charges": [2, 1, 0], "further_charges_may_be_stable": true, "transition_levels": [{"charges": "+2/+1", "above_valence_band_eV": 2.43, "below_conduction_band_eV": 1.65}, {"charges": "+1/0", "above_valence_band_eV": 3.71, "below_conduction_band_eV": 0.37, "kind": "probably a shallow donor"}], "formation_energy_with_fermi_level_at_valence_band_top_eV": {"+2": -2.86, "+1": -0.43, "0": 3.28}, "formation_energy_with_fermi_level_in_mid_gap_eV": 1.23, "growth_for_these_energies": {"favours_the_defect": "most", "chemical_potentials_from_elements_at_0_K_eV": {"Cd": -4.46}, "in_equilibrium_with": ["solid CdF₂ from the Materials Project", "solid PdF₃ from our own calculations"]}, "opposite_growth": {"chemical_potentials_from_elements_at_0_K_eV": {"Cd": -5.73}, "in_equilibrium_with": ["F₂ gas at 1000 K and 1 bar", "solid PdF₃ from our own calculations"], "adds_to_formation_energy_eV": 1.28}, "unpaired_electrons": {"+2": 0, "+1": 1, "0": 2}, "capture_of_a_carrier": {"charge_before": 1, "captures": "hole", "zero_phonon_line_eV": 2.43, "relaxation_energy_eV": 1.09, "mean_phonon_energy_meV": 48, "huang_rhys_factor": 22.6, "classical_barrier_to_nonradiative_capture_eV": 0.41, "emission_peak_if_radiative_eV": 1.34, "emission_width_at_300_K_eV": 0.63}}, "ground_state": {"method": "r²SCAN", "program": "our DFT code", "energy_above_hull_meV_per_atom": 0, "magnetic_order": "none"}, "notes_on_the_results": {"notes": ["Aligned by the mean electrostatic potential, HSE06's valence-band top lies 1.27 eV below r²SCAN's, and its conduction-band bottom 0.51 eV above r²SCAN's, whose gap is 2.31 eV with the supercell's settings. Unless it is said below, a deep level stays put while those edges move, so its depth changes by that edge's shift.", "The formation energies and levels are from single points in our DFT code with r²SCAN, at the same k-point, on the structures that VASP relaxed: the perfect cell's and the defect's at charges of +2, +1 and 0. The elements' energies are our DFT code's too, as the chemical potentials are. The structures, the spins, the orbitals that decide which states count and the relaxation that follows a capture are VASP's. So are r²SCAN's own gap and band edges above, and the energy by which the perfect crystal traps a carrier, which therefore compares only roughly with the energies here.", "At a charge of 0 the electron has a wide orbital made of the band's own states, so that electron's energy is counted from the conduction-band bottom, and moves with it from r²SCAN to HSE06.", "At a charge of +2, it has 6 F at 2.15 to 2.41 Å. At a charge of +1, with one unpaired electron and 67% of the atoms' spin on one Pd, it has 6 F at 2.17 to 2.36 Å. At a charge of 0, with two unpaired electrons and 52% of the atoms' spin on two Pd, it has 6 F at 2.15 to 2.37 Å.", "From its element at 0 K, whatever else that would form, it costs 4.46 eV less.", "At a charge of +1 the defect can capture a hole from the valence-band top, which frees 2.43 eV. The atoms then move, by 4.1 amu^½ Å in mass-weighted distance, and give 1.09 eV to phonons, so the emission peaks at 1.34 eV. Of that relaxation, 0.22 eV is the correction for the cell's size, mostly for the ions' polarisation beyond it. The motion and its forces are only those within the cell. By the forces that set off that motion, the phonons' mean energy is 48 meV, and so the Huang–Rhys factor is 23. That makes the band 0.54 eV wide at half its height in the cold, and 0.63 eV at 300 K. The two states' parabolas cross 0.41 eV up, which is the classical barrier to capture without light. Any error in HSE06's gap passes into these energies. Stiff modes rule the phonons' mean energy, so the Huang–Rhys factor is a lower bound. The hole is taken from its band's edge, though by this method it first traps itself in this crystal, by 0.60 eV, which would lower the zero-phonon line by as much. In our tests in GaN, this method's emission peaks were 0.15 to 0.9 eV too low.", "This method has missed carriers that trap themselves on low-spin Co in its oxides, so it may miss one on Pd here, and a level near a band edge may in truth be deeper. No run was made at a negative charge, since the search stops where PBEsol shows no level of the defect's own for more electrons, so such a state isn't ruled out.", "F₂ is taken as no richer than at 1000 K and 1 bar, and all else is at 0 K. With the Fermi level less than 1.43 eV above the valence-band top its energy is below zero, so it would form until it had pushed the Fermi level back.", "The level (+1/0) is probably shallow, since nearly all of its depth is the correction for the cell's size. Each charge's spin was chosen at a k-point that splits degenerate levels, and in PBEsol unless another came close there, so a higher one may be the true one. Only its likeliest places were calculated, so a lower one may have been missed. Only the nearest neighbours are listed, so longer bonds may be left out. In such a compound of Pd, HSE06's gap may be too wide as well as too narrow, and the levels' depths err with it. The edges' error also passes into the formation energies of charged states, and of those with a shallow or localised carrier."]}, "run_times": {"this_property": ["Our DFT code, r²SCAN single point (8 atoms, 98 k-points): 5 s on 4 vCPUs (Intel Xeon).", "Our DFT code, HSE06 single point with band energies (8 atoms, 98 k-points, bands at 1 k-point): 40 s on 16 vCPUs (Intel Xeon).", "Our DFT code, r²SCAN single point with band energies (8 atoms, 196 k-points, bands at 4 k-points): 10 s on 4 vCPUs (Intel Xeon).", "Our DFT code, r²SCAN DFPT Γ-point phonons, permittivity and Born charges with their ground state (8 atoms, 162 k-points, further k-points of its own for the field's response): 20 s on 16 vCPUs (Intel Xeon).", "pydefect, finite-size charge corrections, 9 runs: 1 to 4 s each on 4 vCPUs, summing to 22 s.", "Our DFT code, r²SCAN single point, 4 runs (1 k-point): from 16 s (64 atoms) to 2.7 min (65 atoms, spin-polarised) on 4 vCPUs (Intel Xeon), summing to 5.2 min.", "Its runs, timed or not, include those on the perfect crystal, and any on an element, but not those behind its hull of competing phases."]}}